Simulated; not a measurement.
{"formula": "PdPtSi2", "space_group": "P2_1/m", "property": "relaxed structure and formation energy", "method": {"name": "r²SCAN", "program": "our DFT code", "known_error": "On alloys and other crystals with few anions or none in our tests, it missed measured formation enthalpies by 0.05 eV per atom and volumes by 1.5% on average. Its competing phases and elements may have used any of our builds. Put on one zero, their energies agreed within 0.13 meV per atom in nine of ten, but about one magnetic run in fifty ended in another state."}, "notes": ["A learned potential took the relaxation's first steps, and DFT finished it. No distortion of lower symmetry was looked for, except any that an order of spins or orbitals brings, so the crystal may be unstable against one.", "The values with spin–orbit coupling rest on a further run, with no atom moved. All the others leave it out. In our tests on six compounds, our DFT code and VASP differed by 0.01 eV per atom on average in the coupling's effect on the formation energy.", "The hull is built from a list of measured and predicted phases of these elements, in the same method. Most of those were relaxed by a learned potential and then loosely by DFT, which in a few left the potential's cell as it was.", "In our tests the cohesive energies of 22 transition metals missed by 0.4 eV per atom on average, and a compound carries its elements' errors in proportion.", "The states at the Fermi level are averaged over about 0.1 eV.", "A label such as Si1 counts that element's sites, in the structure's order.", "The formation energy is relative to fcc Pd (ferromagnetic in r²SCAN, unlike the real metal; the moments lower that metal by about 10 meV per Pd atom), fcc Pt and diamond Si.", "Our list of phases has no other structure of this formula, so none was compared."], "structure": {"cell": {"a": 5.581, "b": 3.557, "c": 6.019, "beta": 89.82}, "sites": [["Pd", "2e", 0.0013, 0.25, 0.1906], ["Pt", "2e", 0.5005, 0.25, 0.3045], ["Si", "2e", 0.3239, 0.25, 0.9202], ["Si", "2e", 0.8192, 0.25, 0.578]], "relaxed_in": "r²SCAN", "before_relaxation": {"source": "a guess, made by putting other elements into another crystal's structure, and relaxing or resizing it with learned potentials", "space_group": "P2_1/m", "cell": {"a": 5.621, "b": 3.506, "c": 6.073, "beta": 90.16}, "sites": [["Pd", "2e", 0.001, 0.25, 0.1893], ["Pt", "2e", 0.5007, 0.25, 0.3045], ["Si", "2e", 0.3242, 0.25, 0.9234], ["Si", "2e", 0.8221, 0.25, 0.5734]]}}, "values": {"formation_energy_eV_per_atom": -0.615, "energy_above_hull_meV_per_atom": 0, "cohesive_energy_eV_per_atom": 5.39, "band_gap_eV": 0.0, "states_at_fermi_level_per_eV_per_atom": 0.24, "unenhanced_sommerfeld_coefficient_mJ_per_K2_per_mol_of_atoms": 0.56, "density_g_per_cm3": 9.94, "volume_Å3_per_atom": 14.94, "magnetic_order": "none", "formation_energy_with_spin_orbit_eV_per_atom": -0.603, "band_gap_with_spin_orbit_eV": 0.0, "states_at_fermi_level_with_spin_orbit_per_eV_per_atom": 0.24, "dimensions_of_bonding": 3, "is_polar": false, "nearest_neighbours_Å": {"Pd–Si": 2.42, "Pt–Si": 2.43}, "neighbours": {"Pd": "6 Si at 2.42 to 2.63 Å, 2 Pt at 2.87 and 2.88 Å and 2 Pd at 2.90 Å", "Pt": "6 Si at 2.43 to 2.62 Å, 2 Pd at 2.87 and 2.88 Å and 2 Pt at 2.95 Å", "Si1": "3 Pd (1 at 2.42 and 2 at 2.63 Å), 3 Pt (2 at 2.44 and 1 at 2.52 Å) and 2 Si at 2.82 Å", "Si2": "3 Pt (1 at 2.43 and 2 at 2.62 Å), 3 Pd (2 at 2.47 and 1 at 2.54 Å) and 2 Si at 2.85 Å"}, "lowest_mixture_of_other_formulas": [{"formula": "Pd3PtSi4", "space_group": "Pm", "share_of_atoms": 0.5, "formation_energy_eV_per_atom": -0.562, "structure_is_by_analogy": true}, {"formula": "PdPt3Si4", "space_group": "Pm", "share_of_atoms": 0.5, "formation_energy_eV_per_atom": -0.653, "structure_is_by_analogy": true}], "energy_above_that_mixture_meV_per_atom": -8}, "notes_on_the_results": {"notes": ["The relaxed crystal is itself among the listed phases, one built by analogy with a form of PdPtGe₂.", "No lower state came from starting with parallel spins.", "Its electrons could fill whole bands, but these overlap the next by at least 1.95 eV."]}, "run_times": {"relaxation_and_ground_state": ["The learned potential PET-MAD, first guess at the structure, which DFT may not use (8 atoms): 13 s on 4 vCPUs (AMD EPYC).", "Our DFT code, r²SCAN single point, 4 runs (8 atoms): from 8 s (280 k-points, light settings) to 18 s (280 k-points, spin-polarised, light settings) on 4 vCPUs (AMD EPYC), summing to 51 s.", "Our DFT code, r²SCAN single point (8 atoms, 672 k-points): 9 s on 16 vCPUs (AMD EPYC).", "Our DFT code, r²SCAN relaxation, 2 runs (8 atoms): 11 s (320 k-points, 7 steps) and 12 s (672 k-points, 4 steps) on 16 vCPUs (AMD EPYC).", "Our DFT code, r²SCAN single point with band energies (8 atoms, 400 k-points, bands at 486 k-points): 11 s on 16 vCPUs (AMD EPYC).", "Our DFT code, r²SCAN single point with density of states (8 atoms, 180 k-points, 1,440-point k-mesh for the density of states): 11 s on 16 vCPUs (AMD EPYC).", "Our DFT code, r²SCAN+SOC single point with density of states (8 atoms, 180 k-points, 1,440-point k-mesh for the density of states): 30 s on 16 vCPUs (AMD EPYC).", "Together these used 27 vCPU-minutes."]}}